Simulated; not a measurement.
{"formula": "TlMnF3", "space_group": "Pm-3m", "property": "altermagnetism and spin splitting", "method": {"name": "r²SCAN+U (U = 1.7 eV on Mn)", "program": "dft", "known_error": "Its classing of a given order agreed with a second analysis for all 137 antiferromagnets in our tests, so it is as sure as the calculated order and structure."}, "notes": ["In the calculated order, spins are opposed in all of the Mn–Mn pairs at 4.24 Å and in none at 6.00 Å. The real crystal's pattern can be another.", "The values leave out spin–orbit coupling.", "The remaining notes are on the crystal's structure and ground state.", "In our tests on five chlorides and bromides, the gap in r²SCAN with a U was up to 1.5 eV too narrow. We have tested no fluoride, whose gap may be several eV too narrow.", "With spin–orbit coupling a gap in r²SCAN+U is usually too narrow, so it needn't be nearer the real one than the gap without.", "r²SCAN+U can choose the wrong magnetic order, or give one to a crystal that really has none."], "values": {"is_altermagnet": false, "largest_spin_moment_within_a_sphere_μB": 4.26}, "measured": ["Measured: ordered moment 4.9 μB (for Mn, neutron powder diffraction).", "Measured: ordered moment 4.9 μB (cubic perovskite, for Mn, 4.2 K, neutron diffraction)."], "structure": {"cell": {"a": 4.242}, "sites": [["Tl", "1a", 0, 0, 0], ["Mn", "1b", 0.5, 0.5, 0.5], ["F", "3c", 0, 0.5, 0.5]], "relaxed_in": "r²SCAN+U (U = 1.7 eV on Mn)", "starting_structure": "a calculated one from the Materials Project"}, "ground_state": {"method": "r²SCAN+U", "program": "dft", "energy_above_hull_meV_per_atom": 0, "magnetic_order": "antiferromagnetic"}, "notes_on_the_results": {"notes": ["It isn't an altermagnet, since a translation takes one spin's atoms to the other's, which makes the two spins' bands the same at every k-point. None of the orders that were searched is one."]}}